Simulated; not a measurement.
{"formula": "LaNiRhB2C", "space_group": "I-4m2", "property": "electric field gradients and quadrupole couplings", "method": {"name": "r²SCAN", "program": "our DFT code", "known_error": "In our tests on 74 crystals, 83 quadrupole couplings of various elements lay typically 10% from the measured ones, and within 25% four times in five, though small ones can be far off."}, "notes": ["The gradients are for atoms at rest. Vzz is the tensor's principal value of largest size. A coupling is the size of eQVzz/h, for the isotope's tabulated quadrupole moment Q (Stone, IAEA, INDC(NDS)-0833, 2021).", "The gradient at Ni is less sure than the known error says. In our repeats of gradients over 0.3 × 10²¹ V/m² that passed our other checks, our DFT code's and VASP's sizes differed by over a quarter at 17 of 48 sites of Ni and 12 of 44 of Ir, against 4% of all others."], "caution": "Some of these results are doubtful; see the notes after them.", "values": {"sites": {"La": {"Vzz_1e21_V_per_m2": 9.53, "asymmetry": 0.0, "isotope": "139La", "quadrupole_coupling_size_MHz": 47.5, "highest_NQR_line_MHz": 10.2}, "Ni": {"Vzz_1e21_V_per_m2": 4.42, "asymmetry": 0.0, "isotope": "61Ni", "quadrupole_coupling_size_MHz": 17.3, "highest_NQR_line_MHz": 8.65}, "Rh": {"Vzz_1e21_V_per_m2": 12.6, "asymmetry": 0.0}, "B": {"Vzz_1e21_V_per_m2": -1.38, "asymmetry": 0.21, "Vzz_axis": "along c (towards a neighbouring C)", "isotope": "11B", "quadrupole_coupling_size_MHz": 1.35, "highest_NQR_line_MHz": 0.682}, "C": {"Vzz_1e21_V_per_m2": -1.74, "asymmetry": 0.0}}}, "structure": {"cell": {"a": 3.801, "c": 10.21}, "sites": [["La", "2a", 0, 0, 0], ["Ni", "2c", 0, 0.5, 0.25], ["Rh", "2d", 0, 0.5, 0.75], ["B", "4e", 0, 0, 0.3531], ["C", "2b", 0, 0, 0.5]], "relaxed_in": "r²SCAN", "starting_structure": "a calculated one from the Open Quantum Materials Database"}, "ground_state": {"method": "r²SCAN", "program": "our DFT code", "energy_above_hull_meV_per_atom": 0, "magnetic_order": "none"}, "notes_on_the_results": {"notes": ["By Löwdin's projections, B's p orbital along the axis of Vzz holds 0.94 electrons, and the two across it 0.82 each on average. These counts move charge from anions to cations, so they compare only between sites with like neighbours, and to about 0.03 electron. In our tests an imbalance of under 0.2 electron followed the gradient poorly.", "At La, Ni, Rh and C, a coarser mesh of k-points may change the gradient by up to a quarter, or by 0.04 × 10²¹ V/m² where it is small."]}, "run_times": {"this_property": ["Our DFT code, r²SCAN single point with electric field gradients (6 atoms, 5,400 k-points): 15 s on 16 vCPUs (AMD EPYC).", "Our DFT code, r²SCAN single point with electric field gradients (6 atoms, 3,087 k-points): 29 s on 4 vCPUs (AMD EPYC).", "Our DFT code, r²SCAN single point (6 atoms, 1,200 k-points): 18 s on 4 vCPUs (AMD EPYC).", "Together these used 7.1 vCPU-minutes."]}}